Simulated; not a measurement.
{"formula": "MnPtCu2", "space_group": "P4/mmm", "property": "relaxed structure and formation energy", "method": {"name": "r²SCAN", "program": "our DFT code", "known_error": "On magnetic metals in our tests, it missed measured formation enthalpies by 0.08 eV per atom and volumes by 2% on average. Its competing phases and elements may have used any of our builds. Put on one zero, their energies agreed within 0.13 meV per atom in nine of ten, but about one magnetic run in fifty ended in another state."}, "notes": ["A learned potential took the relaxation's first steps, and DFT finished it. No distortion of lower symmetry was looked for, except any that an order of spins or orbitals brings, so the crystal may be unstable against one.", "The values with spin–orbit coupling rest on a further run, with no atom moved and the spins started along c. All the others leave it out. In our tests on six compounds, our DFT code and VASP differed by 0.01 eV per atom on average in the coupling's effect on the formation energy.", "The hull is built from a list of measured and predicted phases of these elements, in the same method. Most of those were relaxed by a learned potential and then loosely by DFT, which in a few left the potential's cell as it was.", "In our tests the cohesive energies of 22 transition metals missed by 0.4 eV per atom on average, and a compound carries its elements' errors in proportion.", "The states at the Fermi level are averaged over about 0.1 eV.", "The formation energy is relative to antiferromagnetic δ-Mn (lower in r²SCAN than its usual form), fcc Pt and fcc Cu.", "Our list of phases has no other structure of this formula, so none was compared.", "r²SCAN can give a metal moments that are too large, or that the real one lacks, and can choose the wrong order."], "caution": "Some of these results are doubtful; see the notes after them.", "structure": {"cell": {"a": 3.759, "c": 3.756}, "sites": [["Mn", "1a", 0, 0, 0], ["Pt", "1c", 0.5, 0.5, 0], ["Cu", "2e", 0, 0.5, 0.5]], "relaxed_in": "r²SCAN", "before_relaxation": {"source": "a calculated one from the Alexandria database", "space_group": "P4/mmm", "cell": {"a": 3.803, "c": 3.75}, "sites": [["Mn", "1a", 0, 0, 0], ["Pt", "1c", 0.5, 0.5, 0], ["Cu", "2e", 0, 0.5, 0.5]]}}, "values": {"formation_energy_eV_per_atom": -0.321, "energy_above_hull_meV_per_atom": 59, "cohesive_energy_eV_per_atom": 4.5, "band_gap_eV": 0.0, "states_at_fermi_level_per_eV_per_atom": 0.21, "unenhanced_sommerfeld_coefficient_mJ_per_K2_per_mol_of_atoms": 0.49, "density_g_per_cm3": 11.8, "volume_Å3_per_atom": 13.27, "magnetic_order": "ferromagnetic", "kind_of_order_is_decided_in_this_method": false, "net_moment_μB_per_formula_unit": 4.68, "formation_energy_with_spin_orbit_eV_per_atom": -0.309, "band_gap_with_spin_orbit_eV": 0.0, "states_at_fermi_level_with_spin_orbit_per_eV_per_atom": 0.21, "dimensions_of_bonding": 3, "is_polar": false, "nearest_neighbours_Å": {"Mn–Cu": 2.66, "Pt–Cu": 2.66}, "neighbours": {"Mn": "8 Cu at 2.66 Å and 4 Pt at 2.66 Å [cuboctahedron]", "Pt": "8 Cu at 2.66 Å and 4 Mn at 2.66 Å [cuboctahedron]", "Cu": "4 Mn at 2.66 Å, 4 Pt at 2.66 Å and 4 Cu at 2.66 Å [cuboctahedron]"}, "shortest_distances_of_other_pairs_Å": {"Mn–Mn": 3.76, "Pt–Pt": 3.76}, "lowest_mixture_of_other_formulas": [{"formula": "MnPt", "space_group": "P4/mmm", "share_of_atoms": 0.5, "formation_energy_eV_per_atom": -0.76, "structure_is_from": "the Materials Project"}, {"formula": "Cu", "share_of_atoms": 0.5}], "energy_above_that_mixture_meV_per_atom": 59}, "notes_on_the_results": {"notes": ["The magnetic order is undecided, since the lowest states are too close to rank with confidence."]}, "run_times": {"relaxation_and_ground_state": ["The learned potential PET-OMat, first guess at the structure, which DFT may not use (4 atoms): 11 s on 4 vCPUs (AMD EPYC).", "Our DFT code, r²SCAN single point, 12 runs (spin-polarised): from 8 s (4 atoms, 180 k-points) to 37 s (16 atoms, 196 k-points, light settings) on 4 vCPUs (Intel Xeon), summing to 3.2 min.", "Our DFT code, r²SCAN single point (8 atoms, 2,000 k-points, spin-polarised): 35 s on 16 vCPUs (Intel Xeon).", "Our DFT code, r²SCAN relaxation (4 atoms, 686 k-points, spin-polarised, 5 steps): 25 s on 4 vCPUs (Intel Xeon).", "Our DFT code, r²SCAN relaxation, 3 runs (spin-polarised, 4 steps): from 27 s (4 atoms, 3,888 k-points) to 57 s (8 atoms, 2,000 k-points) on 16 vCPUs (Intel Xeon), summing to 2.0 min.", "Our DFT code, r²SCAN single point with band energies (4 atoms, 4,000 k-points, bands at 356 k-points, spin-polarised): 17 s on 16 vCPUs (Intel Xeon).", "Our DFT code, r²SCAN single point with density of states (4 atoms, 2,662 k-points, spin-polarised): 45 s on 4 vCPUs (Intel Xeon).", "Our DFT code, r²SCAN+SOC single point with density of states (4 atoms, 2,662 k-points): 53 s on 16 vCPUs (Intel Xeon).", "Together these used 78 vCPU-minutes."]}}